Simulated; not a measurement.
{"formula": "Sr2RhAu3Ga4", "space_group": "P-4m2", "property": "plasma frequency and Fermi velocity", "method": {"name": "r²SCAN", "program": "The DFT code and BoltzTraP2 26.3.1", "known_error": "In our tests on 28 metals, its plasma frequencies missed the measured ones by 13% in the median and were mostly too high, most of all in the magnets Fe and FeSn, at 1.7 and 2.6 times the measured."}, "notes": ["BoltzTraP2 interpolated the bands from 1632 irreducible k-points. The sums over the Fermi surface are at 300 K, without spin–orbit coupling. The plasma frequency is Drude's, unscreened. All electrons are taken to have one mean free path λ, which isn't calculated. Correlations that make electrons heavier are left out."], "structure": {"cell": {"a": 4.365, "c": 10.827}, "sites": [["Sr", "2g", 0, 0.5, 0.2474], ["Rh", "1a", 0, 0, 0], ["Au", "1b", 0.5, 0.5, 0], ["Au", "2g", 0, 0.5, 0.637], ["Ga", "1c", 0.5, 0.5, 0.5], ["Ga", "1d", 0, 0, 0.5], ["Ga", "2g", 0, 0.5, 0.8789]], "relaxed_in": "r²SCAN", "starting_structure": "a calculated one from the Alexandria database"}, "values": {"plasma_frequency_eV": 4.51, "rms_fermi_velocity_1e5_m_per_s": 5.68, "resistivity_times_mean_free_path_1e-16_ohm_m2": 14.6, "lowest_plasma_frequency_eV": 2.54, "highest_plasma_frequency_eV": 5.23, "resistivity_times_mean_free_path_along_best_axis_1e-16_ohm_m2": 10.9, "resistivity_times_mean_free_path_along_worst_axis_1e-16_ohm_m2": 45.8}, "ground_state": {"method": "r²SCAN", "program": "dft", "energy_above_hull_meV_per_atom": 32, "magnetic_order": "none"}, "notes_on_the_results": {"notes": ["The plasma frequency is 5.23 eV in the ab plane and 2.54 along c, with a root mean square of 4.51. On their own k-mesh, these sums have 0.50 states per eV and atom at the Fermi level.", "The resistivity times λ is 10.9 × 10⁻¹⁶ Ω m² in the ab plane and 45.8 along c, with a harmonic mean of 14.6."]}, "run_times": {"this_property": ["r²SCAN single point with band energies (10 atoms, 256 k-points, bands at 50 k-points): 33 s on 4 vCPUs (AMD EPYC).", "r²SCAN single point with band energies, 9 runs (10 atoms, 256 k-points): from 17 s (bands at 105 k-points) to 39 s (bands at 816 k-points) on 16 vCPUs (AMD EPYC), summing to 4.8 min.", "BoltzTraP2, band interpolation and Boltzmann transport, 5 runs (10 atoms): from 5 s (9 bands, 50 irreducible k-points) to 25 s (10 bands, 1,632 irreducible k-points) on 4 vCPUs (AMD EPYC), summing to 52 s.", "Together these used 82 vCPU-minutes."]}}